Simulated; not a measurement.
{"formula": "AgAlS2", "space_group": "P3m1", "property": "second-order optical susceptibility", "method": {"name": "r²SCAN perturbation theory to third order, for the electrons at low frequency with the ions held", "program": "The DFT code, with our own scripts for the figures over directions", "known_error": "In our tests on 17 crystals with gaps over 1.5 eV in r²SCAN, a main entry was typically 15% from the one measured with infrared light and at worst 3 times it, in NaNO₂, and small entries were far rougher."}, "notes": ["The response has local fields but no excitons, and keeps r²SCAN's own gap, which is about 2.3 eV on its k-mesh, though a mesh can miss the band edges.", "d is half of χ⁽²⁾, in Voigt's notation with x along a and z along c. Symmetry, and Kleinman's at low frequency, gives the entries that aren't listed, and all change sign in the inverted crystal.", "A powder's d is Kurtz and Perry's root mean square over orientations, which ignores phase matching. The largest d is a size, without its sign.", "Miller's ratio is the powder's d over the cube of the mean linear susceptibility.", "A direction in square brackets is a lattice vector's.", "The remaining notes are on the crystal's structure and ground state.", "The measured crystal that matches it was made under high pressure, and may be only metastable at normal pressure.", "A real form can lie above another if it is made at high pressure or temperature. DFT can also misrank two forms, as r²SCAN puts rutile above anatase, and hcp Co above bcc.", "r²SCAN puts Cu's and Ag's filled d levels too high, so such a compound's gap is typically 0.6 to 1.1 eV too narrow, and can close."], "caution": "Some of these results are doubtful; see the notes after them.", "values": {"powder_d_pm_per_V": 8.23, "largest_d_with_pump_and_harmonic_polarised_alike_pm_per_V": 10.9, "light_polarised_for_that_d": "along [1 −1 2]", "d_pm_per_V": {"d33": -10.8, "d31": -5.67, "d22": -1.24}, "refractive_indices_for_light_polarised": {"across c": 2.543, "along c": 2.737}, "miller_ratio_pm_per_V": 0.042}, "measured": ["Measured on AgAlS2 (chalcopyrite, I-42d): refractive index 2.3."], "structure": {"cell": {"a": 3.518, "c": 6.852}, "sites": [["Ag", "1a", 0, 0, 0], ["Al", "1b", "1/3", "2/3", 0.4651], ["S", "1a", 0, 0, 0.6461], ["S", "1c", "2/3", "1/3", 0.2613]], "relaxed_in": "r²SCAN", "starting_structure": "a measured one from the Crystallography Open Database"}, "ground_state": {"method": "r²SCAN", "program": "dft", "energy_above_hull_meV_per_atom": 74, "magnetic_order": "none"}, "notes_on_the_results": {"notes": ["The k-points, the basis and the real-space grids leave an error of up to about 7% of the largest entry of χ⁽²⁾. That is the program's own bound, whose part from the k-points was 2 to 25 times the true error in our tests.", "The remaining notes are on the crystal's structure and ground state.", "The crystal lies 74 meV per atom above another structure of this formula, a measured one (COD 1509153) in space group I-42d."]}, "run_times": {"this_property": ["r²SCAN DFPT Raman tensors and χ⁽²⁾ with their ground state (4 atoms, 196 k-points, 864-point k-mesh for the field's response in a reduced basis): 6.0 min on 16 vCPUs (AMD EPYC)."]}}